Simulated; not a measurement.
{"series": "The cleavage of fcc crystals on (2 1 1)", "what_changes": "the crystal", "about": "These values are gathered from the members' own records, and the series may have further members that aren't given here. A pair of members is compared in the methods that have both. The methods disagree on it if two put it in opposite orders, each by more than any stated margin, and it's otherwise too close to tell if one is within that margin. Signs are counted likewise. A percentage is null where the mean size is within the margin. Agreement between methods doesn't show that they're right.", "quantities": [{"quantity": "the lowest relaxed work of separation, in J/m²", "methods_and_checks": ["The work of separation is the energy to part the crystal at a cut, per unit area, and so is the sum of the two new faces' energies. The rigid one moves the two sides apart with no atom relaxed, and the traction is its slope with the opening. r²SCAN relaxed a member in VASP 6.6.1 (a patched build), and any other functional is a single point on its structures, strained to its own lattice but for HSE06 and r²SCAN+rVV10. The main method missed its check against published measurements, most of them taken from abstracts or at second hand: Griffith's toughness was off by 64% (1.3 MPa√m) at the median of 12 measured planes of metallic crystals, and too low in 9, as plastic flow adds to the real one, and the order was right in 60% of the pairs whose measurements differ by over 30%. The plane of lowest toughness was one that is seen to cleave most readily in 36 of 47 crystals."], "members": [{"member": "Al", "r2SCAN": 2.2, "PBEsol": 2.24, "RPBE": 1.748, "r2SCAN+rVV10": 2.52}, {"member": "Cu", "r2SCAN": 3.59, "PBEsol": 3.76, "RPBE": 2.56, "r2SCAN+rVV10": 4.19}, {"member": "Rh", "note": "From either of two starts, a single point for PBEsol's value kept under half the moments of the state that it repeats, so it may be another magnetic state's. From either of two starts, a single point for RPBE's value kept under half the moments of the state that it repeats, so it may be another magnetic state's. r²SCAN gave the host's atoms at the faces moments of up to 0.8 μB, though the crystal isn't a magnet. It tends to overstate metals' magnetism.", "r2SCAN": 5.22, "PBEsol": 5.66, "RPBE": 4.23, "r2SCAN+rVV10": 6.03}, {"member": "Ir", "r2SCAN": 6.0, "PBEsol": 6.37, "RPBE": 4.99, "r2SCAN+rVV10": 6.9}], "agreement": {"margin": 0.03, "all methods": {"on_each_member's_sign": {"agree": 4, "disagree": 0}, "on_each_pair's_order": {"agree": 6, "disagree": 0}}, "PBEsol against r2SCAN": {"on_each_member's_sign": {"agree": 4, "disagree": 0}, "on_each_pair's_order": {"agree": 6, "disagree": 0}, "mean_difference": 0.255, "mean_absolute_difference_as_percent_of_the_mean_size": 6.0, "mean_absolute_difference_in_changes_between_members_as_percent_of_their_mean_size": 10.7}, "RPBE against r2SCAN": {"on_each_member's_sign": {"agree": 4, "disagree": 0}, "on_each_pair's_order": {"agree": 6, "disagree": 0}, "mean_difference": -0.87, "mean_absolute_difference_as_percent_of_the_mean_size": 20.5, "mean_absolute_difference_in_changes_between_members_as_percent_of_their_mean_size": 13.5}, "r2SCAN+rVV10 against r2SCAN": {"on_each_member's_sign": {"agree": 4, "disagree": 0}, "on_each_pair's_order": {"agree": 6, "disagree": 0}, "mean_difference": 0.658, "mean_absolute_difference_as_percent_of_the_mean_size": 15.5, "mean_absolute_difference_in_changes_between_members_as_percent_of_their_mean_size": 15.0}}}, {"quantity": "the rigid work of separation, in J/m²", "methods_and_checks": ["The work of separation is the energy to part the crystal at a cut, per unit area, and so is the sum of the two new faces' energies. The rigid one moves the two sides apart with no atom relaxed, and the traction is its slope with the opening. r²SCAN relaxed a member in VASP 6.6.1 (a patched build), and any other functional is a single point on its structures, strained to its own lattice but for HSE06 and r²SCAN+rVV10. The main method missed its check against published measurements, most of them taken from abstracts or at second hand: Griffith's toughness was off by 64% (1.3 MPa√m) at the median of 12 measured planes of metallic crystals, and too low in 9, as plastic flow adds to the real one, and the order was right in 60% of the pairs whose measurements differ by over 30%. The plane of lowest toughness was one that is seen to cleave most readily in 36 of 47 crystals."], "members": [{"member": "Al", "r2SCAN": 2.24, "PBEsol": 2.29, "RPBE": 1.79, "r2SCAN+rVV10": 2.56}, {"member": "Cu", "r2SCAN": 3.68, "PBEsol": 3.85, "RPBE": 2.62, "r2SCAN+rVV10": 4.3}, {"member": "Rh", "note": "From either of two starts, a single point for PBEsol's value kept under half the moments of the state that it repeats, so it may be another magnetic state's. From either of two starts, a single point for RPBE's value kept under half the moments of the state that it repeats, so it may be another magnetic state's. r²SCAN gave the host's atoms at the faces moments of up to 0.8 μB, though the crystal isn't a magnet. It tends to overstate metals' magnetism.", "r2SCAN": 5.36, "PBEsol": 5.83, "RPBE": 4.37, "r2SCAN+rVV10": 6.19}, {"member": "Ir", "r2SCAN": 6.34, "PBEsol": 6.7, "RPBE": 5.28, "r2SCAN+rVV10": 7.26}], "agreement": {"margin": 0.03, "all methods": {"on_each_member's_sign": {"agree": 4, "disagree": 0}, "on_each_pair's_order": {"agree": 6, "disagree": 0}}, "PBEsol against r2SCAN": {"on_each_member's_sign": {"agree": 4, "disagree": 0}, "on_each_pair's_order": {"agree": 6, "disagree": 0}, "mean_difference": 0.262, "mean_absolute_difference_as_percent_of_the_mean_size": 6.0, "mean_absolute_difference_in_changes_between_members_as_percent_of_their_mean_size": 10.4}, "RPBE against r2SCAN": {"on_each_member's_sign": {"agree": 4, "disagree": 0}, "on_each_pair's_order": {"agree": 6, "disagree": 0}, "mean_difference": -0.89, "mean_absolute_difference_as_percent_of_the_mean_size": 20.2, "mean_absolute_difference_in_changes_between_members_as_percent_of_their_mean_size": 13.6}, "r2SCAN+rVV10 against r2SCAN": {"on_each_member's_sign": {"agree": 4, "disagree": 0}, "on_each_pair's_order": {"agree": 6, "disagree": 0}, "mean_difference": 0.672, "mean_absolute_difference_as_percent_of_the_mean_size": 15.3, "mean_absolute_difference_in_changes_between_members_as_percent_of_their_mean_size": 14.4}}}, {"quantity": "the peak of the rigid traction, in GPa", "methods_and_checks": ["The work of separation is the energy to part the crystal at a cut, per unit area, and so is the sum of the two new faces' energies. The rigid one moves the two sides apart with no atom relaxed, and the traction is its slope with the opening. r²SCAN relaxed a member in VASP 6.6.1 (a patched build), and any other functional is a single point on its structures, strained to its own lattice but for HSE06 and r²SCAN+rVV10. The main method missed its check against published measurements, most of them taken from abstracts or at second hand: Griffith's toughness was off by 64% (1.3 MPa√m) at the median of 12 measured planes of metallic crystals, and too low in 9, as plastic flow adds to the real one, and the order was right in 60% of the pairs whose measurements differ by over 30%. The plane of lowest toughness was one that is seen to cleave most readily in 36 of 47 crystals."], "members": [{"member": "Al", "r2SCAN": 14.2, "PBEsol": 12.5, "RPBE": 11.1, "r2SCAN+rVV10": 14.6}, {"member": "Cu", "r2SCAN": 22.4, "PBEsol": 23.8, "RPBE": 17.4, "r2SCAN+rVV10": 24.2}, {"member": "Rh", "note": "From either of two starts, a single point for PBEsol's value kept under half the moments of the state that it repeats, so it may be another magnetic state's. From either of two starts, a single point for RPBE's value kept under half the moments of the state that it repeats, so it may be another magnetic state's. r²SCAN gave the host's atoms at the faces moments of up to 0.8 μB, though the crystal isn't a magnet. It tends to overstate metals' magnetism.", "r2SCAN": 33.3, "PBEsol": 36.4, "RPBE": 28.7, "r2SCAN+rVV10": 35.8}, {"member": "Ir", "r2SCAN": 41.2, "PBEsol": 43.4, "RPBE": 36.2, "r2SCAN+rVV10": 43.8}], "agreement": {"margin": 0.3, "all methods": {"on_each_member's_sign": {"agree": 4, "disagree": 0}, "on_each_pair's_order": {"agree": 6, "disagree": 0}}, "PBEsol against r2SCAN": {"on_each_member's_sign": {"agree": 4, "disagree": 0}, "on_each_pair's_order": {"agree": 6, "disagree": 0}, "mean_difference": 1.25, "mean_absolute_difference_as_percent_of_the_mean_size": 7.6, "mean_absolute_difference_in_changes_between_members_as_percent_of_their_mean_size": 16.5}, "RPBE against r2SCAN": {"on_each_member's_sign": {"agree": 4, "disagree": 0}, "on_each_pair's_order": {"agree": 6, "disagree": 0}, "mean_difference": -4.42, "mean_absolute_difference_as_percent_of_the_mean_size": 15.9, "mean_absolute_difference_in_changes_between_members_as_percent_of_their_mean_size": 6.6}, "r2SCAN+rVV10 against r2SCAN": {"on_each_member's_sign": {"agree": 4, "disagree": 0}, "on_each_pair's_order": {"agree": 6, "disagree": 0}, "mean_difference": 1.82, "mean_absolute_difference_as_percent_of_the_mean_size": 6.6, "mean_absolute_difference_in_changes_between_members_as_percent_of_their_mean_size": 7.9}}}, {"quantity": "Griffith's toughness at its least, in MPa√m", "methods_and_checks": ["The work of separation is the energy to part the crystal at a cut, per unit area, and so is the sum of the two new faces' energies. The rigid one moves the two sides apart with no atom relaxed, and the traction is its slope with the opening. r²SCAN relaxed a member in VASP 6.6.1 (a patched build), and any other functional is a single point on its structures, strained to its own lattice but for HSE06 and r²SCAN+rVV10. The main method missed its check against published measurements, most of them taken from abstracts or at second hand: Griffith's toughness was off by 64% (1.3 MPa√m) at the median of 12 measured planes of metallic crystals, and too low in 9, as plastic flow adds to the real one, and the order was right in 60% of the pairs whose measurements differ by over 30%. The plane of lowest toughness was one that is seen to cleave most readily in 36 of 47 crystals."], "members": [{"member": "Al", "r2SCAN": 0.52}, {"member": "Cu", "r2SCAN": 0.78}, {"member": "Rh", "note": "From either of two starts, a single point for PBEsol's value kept under half the moments of the state that it repeats, so it may be another magnetic state's. From either of two starts, a single point for RPBE's value kept under half the moments of the state that it repeats, so it may be another magnetic state's. r²SCAN gave the host's atoms at the faces moments of up to 0.8 μB, though the crystal isn't a magnet. It tends to overstate metals' magnetism.", "r2SCAN": 1.52}, {"member": "Ir", "r2SCAN": 1.94}]}]}